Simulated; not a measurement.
{"formula": "Ta4Rh3", "space_group": "P6/mmm", "property": "relaxed structure and formation energy", "method": {"name": "r²SCAN", "program": "dft", "known_error": "On alloys and other crystals with few anions or none in our tests, it missed measured formation enthalpies by 0.05 eV per atom and volumes by 1.5% on average. Its competing phases and elements may have used any of our builds. Put on one zero, their energies agreed within 0.13 meV per atom in nine of ten, but about one magnetic run in fifty ended in another state."}, "notes": ["A learned potential took the relaxation's first steps, and DFT finished it. No distortion of lower symmetry was looked for, except any that an order of spins or orbitals brings, so the crystal may be unstable against one.", "The values with spin–orbit coupling rest on a further run, with no atom moved. All the others leave it out.", "The hull is built from a list of measured and predicted phases of these elements, in the same method. Most of those were relaxed by a learned potential and then loosely by DFT, which in a few left the potential's cell as it was.", "In our tests the cohesive energies of 22 transition metals missed by 0.4 eV per atom on average, and a compound carries its elements' errors in proportion.", "The states at the Fermi level are averaged over about 0.1 eV.", "A label such as Ta1 counts that element's sites, in the structure's order.", "The formation energy is relative to bcc Ta and fcc Rh.", "Our list of phases has no other structure of this formula, so none was compared."], "structure": {"cell": {"a": 5.14, "c": 4.943}, "sites": [["Ta", "2c", "1/3", "2/3", 0], ["Ta", "2e", 0, 0, 0.248], ["Rh", "3g", 0.5, 0, 0.5]], "relaxed_in": "r²SCAN", "before_relaxation": {"source": "a calculated one from the Alexandria database", "space_group": "P6/mmm", "cell": {"a": 5.169, "c": 4.999}, "sites": [["Ta", "2c", "1/3", "2/3", 0], ["Ta", "2e", 0, 0, 0.248], ["Rh", "3g", 0.5, 0, 0.5]]}}, "values": {"formation_energy_eV_per_atom": -0.413, "energy_above_hull_meV_per_atom": 66, "cohesive_energy_eV_per_atom": 7.29, "band_gap_eV": 0.0, "states_at_fermi_level_per_eV_per_atom": 0.67, "unenhanced_sommerfeld_coefficient_mJ_per_K2_per_mol_of_atoms": 1.57, "density_g_per_cm3": 15.16, "volume_Å3_per_atom": 16.16, "magnetic_order": "none", "formation_energy_with_spin_orbit_eV_per_atom": -0.416, "band_gap_with_spin_orbit_eV": 0.0, "states_at_fermi_level_with_spin_orbit_per_eV_per_atom": 0.64, "dimensions_of_bonding": 3, "is_polar": false, "nearest_neighbours_Å": {"Ta–Ta": 2.45, "Rh–Rh": 2.57, "Ta–Rh": 2.86}, "neighbours": {"Ta1": "6 Rh at 2.88 Å and 9 Ta (3 at 2.97 and 6 at 3.21 Å)", "Ta2": "8 Ta (1 at 2.45, 1 at 2.49 and 6 at 3.21 Å, the nearest two 180° apart) and 6 Rh at 2.86 Å", "Rh": "4 Rh at 2.57 Å and 8 Ta (4 at 2.86 and 4 at 2.88 Å) [icosahedron]"}, "lowest_mixture_of_other_formulas": [{"formula": "Ta3Rh", "space_group": "Pm-3n", "share_of_atoms": 0.571, "formation_energy_eV_per_atom": -0.364, "structure_is_by_analogy": true}, {"formula": "TaRh2", "space_group": "I4_1/amd", "share_of_atoms": 0.429, "formation_energy_eV_per_atom": -0.633, "structure_is_from": "our own calculations"}], "energy_above_that_mixture_meV_per_atom": 66}, "notes_on_the_results": {"notes": ["No lower state came from starting with parallel or opposed spins."]}, "run_times": {"relaxation_and_ground_state": ["The learned potential PET-MAD, first guess at the structure, which DFT may not use (7 atoms): 14 s on 4 vCPUs (AMD EPYC).", "r²SCAN single point, 12 runs: from 4 s (7 atoms, 392 k-points, light settings) to 30 s (14 atoms, 196 k-points, spin-polarised, light settings) on 4 vCPUs (Intel Xeon), summing to 2.2 min.", "r²SCAN single point, 2 runs (14 atoms, spin-polarised, light settings): 10 s (168 k-points) and 26 s (192 k-points) on 16 vCPUs.", "r²SCAN relaxation, 2 runs (7 atoms): 12 s (10×10×10 k-mesh, 4 steps) and 13 s (8×8×8 k-mesh, 5 steps) on 4 vCPUs (Intel Xeon 6975P-C).", "r²SCAN single point with band energies (7 atoms, 8×8×8 k-mesh, bands at 171 k-points): 16 s on 4 vCPUs (Intel Xeon 6975P-C).", "r²SCAN single point with density of states (7 atoms, 6×6×6 k-mesh, 12×12×12 k-mesh for the density of states): 8 s on 4 vCPUs (Intel Xeon 6975P-C).", "r²SCAN+SOC single point with density of states (7 atoms, 6×6×6 k-mesh, 12×12×12 k-mesh for the density of states): 36 s on 4 vCPUs (Intel Xeon 6975P-C).", "Together these used 25 vCPU-minutes."]}}